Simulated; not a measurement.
{"formula": "Nb6VRu", "space_group": "I4/mmm", "property": "Mössbauer parameters", "of": {"nucleus": "99Ru"}, "method": {"name": "r²SCAN", "program": "dft", "known_error": "In our tests its isomer shifts missed 11 measured ones by 0.06 mm/s on average, of a range of 1.9."}, "notes": ["The parameters are for atoms at rest. Velocities are for the γ ray of 89.4 keV. The coupling is eQVzz, for the excited level's tabulated quadrupole moment Q of +231 mb (Stone, IAEA, INDC(NDS)-0833, 2021).", "The hyperfine field rests on the calculated magnetic order, leaves out its orbital and dipolar parts, which can be as large, and isn't given as a value. In our tests on two oxides, with parallel spins, it was 0.9 and 2.9 times the measured one.", "The isomer shift is against Ru metal, from the density at the nucleus by a straight line that is fitted to the measured shifts of 11 sites. Four of those are complex ions, which we calculated in salts of our own choice. We haven't compared this nucleus's calculated couplings with measured ones.", "The gradients are those of the magnetic state, whose order, uneven filling of the orbitals or slight distortion can give a site a gradient or an asymmetry that the structure's symmetry forbids.", "The remaining notes are on the crystal's structure and ground state.", "r²SCAN can give a metal moments that are too large, or that the real one lacks, and can choose the wrong order."], "caution": "Some of these results are doubtful; see the notes after them.", "structure": {"cell": {"a": 4.562, "c": 12.941}, "sites": [["Nb", "4e", 0, 0, 0.2457], ["Nb", "8g", 0, 0.5, 0.1207], ["V", "2a", 0, 0, 0], ["Ru", "2b", 0, 0, 0.5]], "relaxed_in": "r²SCAN", "starting_structure": "a calculated one from the Alexandria database"}, "values": {"sites": {"Ru": {"isomer_shift_mm_per_s": 0.12, "quadrupole_coupling_mm_per_s": -0.06, "Vzz_1e21_V_per_m2": -0.74, "asymmetry": 0.05, "Vzz_axis": "along c", "contact_hyperfine_field_T": null}}}, "ground_state": {"method": "r²SCAN", "program": "dft", "energy_above_hull_meV_per_atom": 32, "magnetic_order": "antiferromagnetic", "kind_of_order_is_decided_in_this_method": false}, "notes_on_the_results": {"notes": ["At Ru, a coarser mesh of k-points changes the quadrupole coupling by 0.01 mm/s.", "At Ru the calculation gives a contact hyperfine field of size 0.8 T.", "By Löwdin's projections, Ru's d orbitals hold 7.25 electrons, and dxy + dx²−y² − (dxz + dyz)/2 − dz² is −0.02, with z along the axis of Vzz. These counts move charge from anions to cations, so they compare only between sites with like neighbours, and to about 0.03 electron. A positive imbalance makes Vzz more positive, but uneven p orbitals, which aren't counted, often outweigh it.", "The remaining notes are on the crystal's structure and ground state.", "The magnetic order is undecided, since the lowest states are too close to rank with confidence."]}, "run_times": {"this_property": ["r²SCAN single point with electric field gradients, 2 runs (16 atoms, spin-polarised): 48 s (320 k-points) and 80 s (720 k-points) on 16 vCPUs (AMD EPYC).", "r²SCAN single point (16 atoms, 400 k-points, spin-polarised): 65 s on 16 vCPUs (AMD EPYC).", "Together these used 51 vCPU-minutes."]}}